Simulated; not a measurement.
{"formula": "FeSb2O4", "space_group": "P4_2/mbc", "property": "phonon spectrum", "method": {"name": "harmonic phonons by finite displacements in r²SCAN+U", "program": "Our DFT code for the forces and phonopy 4.13 for the interpolation, with our own scripts for the force constants and sums", "known_error": "In our tests of r²SCAN, 11 of 136 crystals with a measured structure had an imaginary mode, and in 7 crystals whose lowest mode was at 20i to 73i cm⁻¹, VASP's lay within 9 cm⁻¹ of it."}, "notes": ["The force constants are from frozen waves at 6 distinct wavevectors, on a superlattice that is at least 11 Å across.", "The LO–TO splitting is from Born charges and ε∞ found by perturbation theory in our DFT code with PBEsol+U, on the crystal as relaxed in PBEsol+U, with a U of 3.5 eV on Fe, so the longitudinal modes and the highest frequency are less sure than the rest.", "The zone's boundary is listed only where a wave doubles the cell.", "The dispersion's lines are in the reciprocal axes of the conventional cell, and run from Γ up to the wave that doubles the primitive cell. A point with * is interpolated, which is least sure for the lowest branches, and can make a real mode imaginary. At ζ = 0 the longitudinal modes have their shift for that direction.", "A negative frequency is an imaginary one.", "The values leave out spin–orbit coupling.", "The remaining notes are on the crystal's structure and ground state.", "In our tests on oxides, the gap in r²SCAN with a U missed measured ones by 0.5 eV on average, and was about as often too wide as too narrow.", "r²SCAN+U can choose the wrong magnetic order, or give one to a crystal that really has none."], "caution": "Some of these results are doubtful; see the notes after them.", "structure": {"cell": {"a": 8.694, "c": 5.916}, "sites": [["Fe", "4d", 0, 0.5, 0.25], ["Sb", "8h", 0.1661, 0.1768, 0], ["O", "8g", 0.1793, 0.6793, 0.25], ["O", "8h", 0.1398, 0.3987, 0]], "relaxed_in": "r²SCAN+U (U = 2.5 eV on Fe)", "starting_structure": "a measured one from the Crystallography Open Database"}, "values": {"has_imaginary_modes": true, "most_imaginary_frequency_cm-1": -78, "most_imaginary_at": "Γ", "highest_frequency_cm-1": 731, "optical_frequencies_at_gamma_cm-1": [-78, -78, 49, 49, 52, 57, 75, 79, 79, 84, 84, 88, 91, 105, 111, 121, 122, 133, 133, 135, 135, 142, 144, 144, 161, 170, 174, 182, 182, 182, 187, 195, 199, 199, 211, 222, 222, 233, 233, 248, 248, 249, 283, 304, 309, 311, 318, 318, 344, 344, 344, 356, 378, 384, 404, 404, 434, 463, 463, 465, 467, 467, 476, 505, 520, 561, 561, 563, 563, 564, 565, 594, 616, 625, 625, 665, 689, 695, 695, 706, 731], "frequencies_at_zone_boundary_cm-1": {"M": [-72, -72, 20, 20, 38, 38, 48, 48, 51, 51, 71, 71, 95, 95, 99, 99, 105, 105, 116, 116, 123, 123, 143, 143, 157, 157, 161, 161, 164, 164, 165, 165, 188, 188, 197, 197, 203, 203, 204, 204, 235, 235, 246, 246, 270, 270, 310, 310, 329, 329, 338, 338, 340, 340, 361, 361, 402, 402, 405, 405, 466, 466, 475, 475, 495, 495, 513, 513, 561, 561, 561, 561, 564, 564, 602, 602, 647, 647, 695, 695, 698, 698, 715, 715], "X": [-71, -71, 36, 36, 45, 45, 53, 53, 60, 60, 63, 63, 86, 86, 92, 92, 106, 106, 119, 119, 135, 135, 137, 137, 143, 143, 151, 151, 168, 168, 169, 169, 185, 185, 199, 199, 214, 214, 218, 218, 230, 230, 249, 249, 268, 268, 310, 310, 321, 321, 328, 328, 351, 351, 370, 370, 389, 389, 422, 422, 461, 461, 468, 468, 496, 496, 514, 514, 561, 561, 563, 563, 564, 564, 603, 603, 639, 639, 690, 690, 697, 697, 723, 723], "Z": [31, 31, 60, 60, 64, 64, 66, 66, 75, 75, 80, 80, 82, 82, 95, 95, 102, 102, 113, 113, 138, 138, 144, 144, 155, 155, 182, 182, 185, 185, 191, 191, 197, 197, 209, 209, 214, 214, 221, 221, 226, 226, 235, 235, 305, 305, 316, 316, 322, 322, 344, 344, 355, 355, 357, 357, 370, 370, 408, 408, 463, 463, 466, 466, 472, 472, 506, 506, 562, 562, 579, 579, 602, 602, 642, 642, 652, 652, 680, 680, 692, 692, 707, 707], "R": [48, 48, 51, 51, 62, 62, 68, 68, 82, 82, 82, 82, 84, 84, 91, 91, 103, 103, 104, 104, 138, 138, 140, 140, 162, 162, 173, 173, 185, 185, 193, 193, 197, 197, 199, 199, 221, 221, 227, 227, 232, 232, 234, 234, 305, 305, 307, 307, 340, 340, 342, 342, 355, 355, 357, 357, 380, 380, 383, 383, 462, 462, 468, 468, 491, 491, 494, 494, 570, 570, 570, 570, 612, 612, 621, 621, 670, 670, 677, 677, 696, 696, 699, 699], "A": [49, 49, 49, 49, 55, 55, 55, 55, 73, 73, 73, 73, 93, 93, 93, 93, 106, 106, 106, 106, 146, 146, 146, 146, 162, 162, 162, 162, 191, 191, 191, 191, 201, 201, 201, 201, 221, 221, 221, 221, 231, 231, 231, 231, 305, 305, 305, 305, 344, 344, 344, 344, 360, 360, 360, 360, 375, 375, 375, 375, 469, 469, 469, 469, 492, 492, 492, 492, 568, 568, 568, 568, 614, 614, 614, 614, 684, 684, 684, 684, 690, 690, 690, 690]}, "dispersion_cm-1": {"(ζ, 0, 0)": {"ζ = 0": [-78, -78, 0, 0, 0, 49, 49, 52, 57, 75, 79, 82, 84, 87, 88, 91, 105, 111, 121, 122, 133, 133, 135, 135, 142, 143, 143, 161, 170, 174, 181, 181, 182, 187, 195, 199, 199, 211, 222, 222, 233, 233, 248, 249, 249, 283, 304, 309, 311, 318, 330, 344, 344, 355, 356, 378, 384, 404, 404, 434, 463, 465, 467, 467, 476, 503, 505, 520, 561, 561, 563, 563, 564, 565, 594, 616, 625, 665, 668, 689, 695, 706, 708, 731], "ζ = 1/4*": [-74, -74, 19, 26, 32, 46, 51, 52, 55, 64, 76, 78, 85, 87, 90, 93, 100, 113, 120, 121, 135, 135, 137, 138, 138, 141, 143, 164, 165, 173, 173, 178, 183, 187, 189, 207, 209, 209, 217, 221, 232, 232, 248, 249, 257, 278, 309, 310, 311, 321, 329, 338, 345, 356, 361, 379, 381, 399, 409, 433, 460, 465, 466, 467, 486, 503, 507, 519, 561, 561, 563, 563, 564, 565, 597, 612, 629, 652, 681, 690, 694, 704, 713, 729], "ζ = 1/2": [-71, -71, 36, 36, 45, 45, 53, 53, 60, 60, 63, 63, 86, 86, 92, 92, 106, 106, 119, 119, 135, 135, 137, 137, 143, 143, 151, 151, 168, 168, 169, 169, 185, 185, 199, 199, 214, 214, 218, 218, 230, 230, 249, 249, 268, 268, 310, 310, 321, 321, 328, 328, 351, 351, 370, 370, 389, 389, 422, 422, 461, 461, 468, 468, 496, 496, 514, 514, 561, 561, 563, 563, 564, 564, 603, 603, 639, 639, 690, 690, 697, 697, 723, 723]}, "(ζ, ζ, 0)": {"ζ = 0": [-78, -78, 0, 0, 0, 49, 49, 52, 57, 75, 79, 82, 84, 87, 88, 91, 105, 111, 121, 122, 133, 133, 135, 135, 142, 143, 143, 161, 170, 174, 181, 181, 182, 187, 195, 199, 199, 211, 222, 222, 233, 233, 248, 249, 249, 283, 304, 309, 311, 318, 330, 344, 344, 355, 356, 378, 384, 404, 404, 434, 463, 465, 467, 467, 476, 503, 505, 520, 561, 561, 563, 563, 564, 565, 594, 616, 625, 665, 668, 689, 695, 706, 708, 731], "ζ = 1/4*": [-75, -71, 10, 26, 45, 50, 50, 50, 54, 58, 63, 78, 90, 91, 91, 96, 99, 115, 115, 119, 130, 131, 138, 141, 144, 146, 148, 162, 164, 165, 175, 178, 183, 188, 189, 202, 208, 212, 214, 217, 230, 234, 246, 248, 262, 275, 309, 310, 314, 326, 328, 341, 346, 354, 355, 374, 384, 403, 404, 428, 459, 467, 469, 470, 489, 501, 508, 518, 561, 561, 562, 562, 564, 564, 598, 607, 636, 650, 686, 691, 697, 701, 712, 726], "ζ = 1/2": [-72, -72, 20, 20, 38, 38, 48, 48, 51, 51, 71, 71, 95, 95, 99, 99, 105, 105, 116, 116, 123, 123, 143, 143, 157, 157, 161, 161, 164, 164, 165, 165, 188, 188, 197, 197, 203, 203, 204, 204, 235, 235, 246, 246, 270, 270, 310, 310, 329, 329, 338, 338, 340, 340, 361, 361, 402, 402, 405, 405, 466, 466, 475, 475, 495, 495, 513, 513, 561, 561, 561, 561, 564, 564, 602, 602, 647, 647, 695, 695, 698, 698, 715, 715]}, "(0, 0, ζ)": {"ζ = 0": [-78, -78, 0, 0, 0, 49, 49, 52, 57, 75, 79, 79, 84, 84, 88, 102, 105, 111, 121, 122, 133, 133, 135, 135, 142, 143, 143, 161, 173, 174, 181, 181, 182, 187, 195, 199, 199, 211, 222, 222, 233, 233, 248, 248, 249, 283, 304, 311, 318, 318, 344, 344, 344, 351, 356, 378, 384, 404, 404, 434, 463, 463, 465, 467, 467, 476, 505, 520, 561, 561, 563, 563, 564, 594, 616, 625, 625, 665, 677, 689, 695, 695, 706, 731], "ζ = 1/4*": [12, 12, 49, 49, 56, 59, 61, 61, 70, 76, 76, 78, 84, 98, 98, 106, 109, 116, 116, 118, 119, 128, 128, 135, 155, 155, 156, 169, 169, 176, 184, 188, 188, 188, 193, 214, 215, 215, 227, 227, 232, 232, 238, 254, 254, 267, 309, 320, 320, 326, 337, 343, 343, 360, 371, 372, 381, 388, 388, 430, 464, 464, 465, 469, 469, 471, 504, 514, 559, 559, 576, 576, 581, 601, 625, 634, 634, 658, 684, 690, 690, 692, 704, 722], "ζ = 1/2": [31, 31, 60, 60, 64, 64, 66, 66, 75, 75, 80, 80, 82, 82, 95, 95, 102, 102, 113, 113, 138, 138, 144, 144, 155, 155, 182, 182, 185, 185, 191, 191, 197, 197, 209, 209, 214, 214, 221, 221, 226, 226, 235, 235, 305, 305, 316, 316, 322, 322, 344, 344, 355, 355, 357, 357, 370, 370, 408, 408, 463, 463, 466, 466, 472, 472, 506, 506, 562, 562, 579, 579, 602, 602, 642, 642, 652, 652, 680, 680, 692, 692, 707, 707]}}, "density_of_states": {"bin_width_cm-1": 40, "percent_of_modes": [2, 10, 10, 8, 10, 9, 4, 3, 8, 5, 2, 5, 4, 1, 5, 4, 2, 7, 0], "percent_imaginary": 0.9}, "mean_frequency_cm-1": null, "zero_point_energy_meV_per_atom": null, "vibrational_entropy_J_per_K_mol_atoms": null, "isochoric_heat_capacity_J_per_K_mol_atoms": null}, "measured": ["The measured standard entropy is 26.73 J/(K·mol of atoms), by relaxation calorimetry (Majzlan et al., Physics and Chemistry of Minerals, 2023).", "The measured highest Raman-active phonon that isn't an LO mode is 709 cm⁻¹, by polarised Raman scattering, on a natural single crystal (Bahfenne et al., American Mineralogist, 2011).", "A measured entropy includes any share of the spins and of the conduction electrons, and what expansion adds, which a value at a fixed volume leaves out.", "A measured frequency includes anharmonicity, which a harmonic one leaves out, and a mode that the measurement doesn't see can lie higher."], "ground_state": {"method": "r²SCAN+U", "program": "our DFT code", "energy_above_hull_meV_per_atom": 0, "magnetic_order": "antiferromagnetic"}, "notes_on_the_results": {"notes": ["There are imaginary modes at 3 of the 6 wavevectors that were calculated. The lowest calculated mode is 78i cm⁻¹ at Γ. It has 93% of its kinetic energy on O. O moves furthest. So the crystal would distort at 0 K, unless zero-point motion prevents it. Heat can make such a structure stable, which harmonic phonons can't show.", "The optical frequencies at Γ are without the shift of the longitudinal modes, which takes none above the highest.", "The sums over the modes don't count as values, since they need every mode to be real. With every imaginary mode, which is 0.9% of all, taken as a real one of the same size, the sums over the zone give a mean frequency of 304 cm⁻¹, a zero-point energy of 56.5 meV per atom, and at 298 K an entropy of 25.5 and a heat capacity of 20.1 J/(K·mol of atoms). The lowest gap in the spectrum runs from 434 to 459 cm⁻¹.", "The forces are those of its calculated antiferromagnetic order at 0 K."]}, "run_times": {"this_property": ["Our DFT code, r²SCAN+U single point, 58 runs (spin-polarised): from 77 s (28 atoms, 64 k-points) to 12 min (56 atoms, 32 k-points) on 16 vCPUs, summing to 4.7 h.", "Our DFT code, PBEsol+U single point, 3 runs (28 atoms, spin-polarised): from 20 s (24 k-points) to 62 s (90 k-points) on 4 vCPUs, summing to 1.7 min.", "Our DFT code, PBEsol+U search for the lowest filling of the orbitals (28 atoms, 8 k-points, spin-polarised, light settings): 49 s on 4 vCPUs (AMD EPYC).", "Our DFT code, PBEsol+U relaxation (28 atoms, 24 k-points, spin-polarised, 6 steps): 26 s on 16 vCPUs (Intel Xeon).", "Our DFT code, PBEsol+U single point with band energies, 2 runs (28 atoms, 90 k-points, spin-polarised): 27 s (bands at 5 k-points) and 50 s (bands at 58 k-points) on 16 vCPUs.", "Our DFT code, PBEsol+U DFPT permittivity and Born charges with their ground state (28 atoms, 54 k-points, 96-point k-mesh for the field's response in a reduced basis, spin-polarised): 6.6 min on 16 vCPUs (AMD EPYC).", "phonopy, phonon spectrum and thermal properties from given force constants (28 atoms): 4 s on 4 vCPUs (AMD EPYC).", "phonopy, phonon density of states from given force constants (28 atoms): 2 s on 4 vCPUs (AMD EPYC).", "phonopy, phonon dispersion from given force constants (28 atoms): 2 s on 4 vCPUs (Intel Xeon).", "Together these used 77 vCPU-hours."]}}